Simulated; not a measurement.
{"formula": "Bi3ScO6", "space_group": "R-3", "property": "shifts of the vibrations at Γ with pressure", "method": {"name": "harmonic modes at Γ, from force constants by perturbation theory in r²SCAN, in cells with 2% less and more volume, with the shape and atoms relaxed", "program": "The DFT code, with our own scripts for the modes and their slopes", "known_error": "In our tests on 14 insulators without moments, half of 62 measured slopes, all under 10 cm⁻¹ per GPa, were met within 0.4, and nine in ten within 1.1."}, "notes": ["A Grüneisen parameter is −d ln ν/d ln V, and a slope is that times the frequency over the bulk modulus, both at zero pressure and 0 K.", "In our tests, two codes' Grüneisen parameters differed by up to 0.15 for lines above 170 cm⁻¹, and mostly by up to 0.4 for those from 90 to 150, and none under 90 was compared. For a line near 90 cm⁻¹ that pressure softens fast, they were −5.9 and −4.4.", "Polar modes are taken at their transverse frequencies.", "The vibrations are calculated without spin–orbit coupling, which can shift them with such heavy atoms.", "The remaining notes are on the crystal's structure and ground state.", "With spin–orbit coupling a gap in r²SCAN is usually too narrow, so it needn't be nearer the real one than the gap without."], "values": {"highest_mode_slope_cm-1_per_GPa": 3.1, "highest_mode_gruneisen_parameter": 0.37, "least_gruneisen_parameter_of_modes_from_50_cm-1": -0.7, "modes": [{"frequency_cm-1": 51, "symmetry": "Eu", "allowed_in": "infrared", "gruneisen_parameter": 0.8, "slope_cm-1_per_GPa": 0.5, "kinetic_energy_and_motion": "Bi 86%"}, {"frequency_cm-1": 52, "symmetry": "Au", "allowed_in": "infrared", "gruneisen_parameter": 3.2, "slope_cm-1_per_GPa": 2.2, "kinetic_energy_and_motion": "Bi 96%"}, {"frequency_cm-1": 67, "symmetry": "Eg", "allowed_in": "Raman", "gruneisen_parameter": 2.8, "slope_cm-1_per_GPa": 2.5, "kinetic_energy_and_motion": "Bi 96%"}, {"frequency_cm-1": 76, "symmetry": "Ag", "allowed_in": "Raman", "gruneisen_parameter": 0.6, "slope_cm-1_per_GPa": 0.6, "kinetic_energy_and_motion": "Bi 98%"}, {"frequency_cm-1": 89, "symmetry": "Eu", "allowed_in": "infrared", "gruneisen_parameter": 1.6, "slope_cm-1_per_GPa": 2.0, "kinetic_energy_and_motion": "Bi 87%"}, {"frequency_cm-1": 93, "symmetry": "Au", "allowed_in": "infrared", "gruneisen_parameter": 2.4, "slope_cm-1_per_GPa": 3.0, "kinetic_energy_and_motion": "Bi 81%"}, {"frequency_cm-1": 99, "symmetry": "Ag", "allowed_in": "Raman", "gruneisen_parameter": 0.5, "slope_cm-1_per_GPa": 0.7, "kinetic_energy_and_motion": "Bi 97%"}, {"frequency_cm-1": 110, "symmetry": "Eg", "allowed_in": "Raman", "gruneisen_parameter": 1.6, "slope_cm-1_per_GPa": 2.4, "kinetic_energy_and_motion": "Bi 93%"}, {"frequency_cm-1": 136, "symmetry": "Ag", "allowed_in": "Raman", "gruneisen_parameter": 1.1, "slope_cm-1_per_GPa": 2.0, "kinetic_energy_and_motion": "Bi 92%"}, {"frequency_cm-1": 140, "symmetry": "Eg", "allowed_in": "Raman", "gruneisen_parameter": 1.7, "slope_cm-1_per_GPa": 3.1, "kinetic_energy_and_motion": "Bi 89%"}, {"frequency_cm-1": 141, "symmetry": "Eu", "allowed_in": "infrared", "gruneisen_parameter": 0.5, "slope_cm-1_per_GPa": 0.9, "kinetic_energy_and_motion": "O 72%, Sc 16%"}, {"frequency_cm-1": 159, "symmetry": "Au", "allowed_in": "infrared", "gruneisen_parameter": -0.7, "slope_cm-1_per_GPa": -1.5, "kinetic_energy_and_motion": "O 87%"}, {"frequency_cm-1": 185, "symmetry": "Eu", "allowed_in": "infrared", "gruneisen_parameter": 0.33, "slope_cm-1_per_GPa": 0.8, "kinetic_energy_and_motion": "O 74%"}, {"frequency_cm-1": 187, "symmetry": "Ag", "allowed_in": "Raman", "gruneisen_parameter": 1.35, "slope_cm-1_per_GPa": 3.4, "kinetic_energy_and_motion": "O 98%"}, {"frequency_cm-1": 194, "symmetry": "Eg", "allowed_in": "Raman", "gruneisen_parameter": 0.67, "slope_cm-1_per_GPa": 1.7, "kinetic_energy_and_motion": "O 88%"}, {"frequency_cm-1": 223, "symmetry": "Au", "allowed_in": "infrared", "gruneisen_parameter": 0.6, "slope_cm-1_per_GPa": 1.8, "kinetic_energy_and_motion": "O 73%, Sc 16%"}, {"frequency_cm-1": 233, "symmetry": "Eu", "allowed_in": "infrared", "gruneisen_parameter": 0.8, "slope_cm-1_per_GPa": 2.5, "kinetic_energy_and_motion": "O 79%"}, {"frequency_cm-1": 239, "symmetry": "Eg", "allowed_in": "Raman", "gruneisen_parameter": 0.78, "slope_cm-1_per_GPa": 2.5, "kinetic_energy_and_motion": "O 99%"}, {"frequency_cm-1": 245, "symmetry": "Au", "allowed_in": "infrared", "gruneisen_parameter": 0.47, "slope_cm-1_per_GPa": 1.6, "kinetic_energy_and_motion": "Sc 63%, O 28%"}, {"frequency_cm-1": 274, "symmetry": "Ag", "allowed_in": "Raman", "gruneisen_parameter": 0.12, "slope_cm-1_per_GPa": 0.5, "kinetic_energy_and_motion": "O 95%; stretches Bi–O"}, {"frequency_cm-1": 275, "symmetry": "Eu", "allowed_in": "infrared", "gruneisen_parameter": 0.47, "slope_cm-1_per_GPa": 1.7, "kinetic_energy_and_motion": "O 51%, Sc 47%"}, {"frequency_cm-1": 294, "symmetry": "Eg", "allowed_in": "Raman", "gruneisen_parameter": -0.38, "slope_cm-1_per_GPa": -1.5, "kinetic_energy_and_motion": "O 96%; stretches Bi–O"}, {"frequency_cm-1": 300, "symmetry": "Au", "allowed_in": "infrared", "gruneisen_parameter": 0.44, "slope_cm-1_per_GPa": 1.8, "kinetic_energy_and_motion": "Sc 62%, O 34%"}, {"frequency_cm-1": 304, "symmetry": "Eu", "allowed_in": "infrared", "gruneisen_parameter": 0.61, "slope_cm-1_per_GPa": 2.5, "kinetic_energy_and_motion": "Sc 54%, O 42%"}, {"frequency_cm-1": 315, "symmetry": "Ag", "allowed_in": "Raman", "gruneisen_parameter": -0.48, "slope_cm-1_per_GPa": -2.0, "kinetic_energy_and_motion": "O 97%"}, {"frequency_cm-1": 344, "symmetry": "Au", "allowed_in": "infrared", "gruneisen_parameter": -0.19, "slope_cm-1_per_GPa": -0.9, "kinetic_energy_and_motion": "O 84%; stretches Bi–O and Sc–O"}, {"frequency_cm-1": 355, "symmetry": "Eg", "allowed_in": "Raman", "gruneisen_parameter": 0.68, "slope_cm-1_per_GPa": 3.2, "kinetic_energy_and_motion": "O 99%; stretches Sc–O"}, {"frequency_cm-1": 361, "symmetry": "Eu", "allowed_in": "infrared", "gruneisen_parameter": 0.35, "slope_cm-1_per_GPa": 1.7, "kinetic_energy_and_motion": "O 64%, Sc 33%; stretches Sc–O and Bi–O"}, {"frequency_cm-1": 378, "symmetry": "Ag", "allowed_in": "Raman", "gruneisen_parameter": -0.15, "slope_cm-1_per_GPa": -0.8, "kinetic_energy_and_motion": "O 100%; stretches Bi–O"}, {"frequency_cm-1": 380, "symmetry": "Au", "allowed_in": "infrared", "gruneisen_parameter": 0.25, "slope_cm-1_per_GPa": 1.3, "kinetic_energy_and_motion": "O 85%; stretches Bi–O"}, {"frequency_cm-1": 416, "symmetry": "Au", "allowed_in": "infrared", "gruneisen_parameter": 0.38, "slope_cm-1_per_GPa": 2.1, "kinetic_energy_and_motion": "O 92%; stretches Bi–O and Sc–O"}, {"frequency_cm-1": 426, "symmetry": "Eu", "allowed_in": "infrared", "gruneisen_parameter": 0.57, "slope_cm-1_per_GPa": 3.3, "kinetic_energy_and_motion": "O 94%; stretches Bi–O and Sc–O"}, {"frequency_cm-1": 452, "symmetry": "Eg", "allowed_in": "Raman", "gruneisen_parameter": 0.08, "slope_cm-1_per_GPa": 0.5, "kinetic_energy_and_motion": "O 97%; stretches Bi–O"}, {"frequency_cm-1": 488, "symmetry": "Au", "allowed_in": "infrared", "gruneisen_parameter": 0.35, "slope_cm-1_per_GPa": 2.3, "kinetic_energy_and_motion": "O 93%; stretches Bi–O and Sc–O"}, {"frequency_cm-1": 532, "symmetry": "Ag", "allowed_in": "Raman", "gruneisen_parameter": 0.76, "slope_cm-1_per_GPa": 5.4, "kinetic_energy_and_motion": "O 99%; stretches Sc–O"}, {"frequency_cm-1": 547, "symmetry": "Eg", "allowed_in": "Raman", "gruneisen_parameter": 0.2, "slope_cm-1_per_GPa": 1.5, "kinetic_energy_and_motion": "O 98%; stretches Bi–O"}, {"frequency_cm-1": 551, "symmetry": "Eu", "allowed_in": "infrared", "gruneisen_parameter": 0.25, "slope_cm-1_per_GPa": 1.8, "kinetic_energy_and_motion": "O 96%; stretches Bi–O"}, {"frequency_cm-1": 633, "symmetry": "Ag", "allowed_in": "Raman", "gruneisen_parameter": 0.37, "slope_cm-1_per_GPa": 3.1, "kinetic_energy_and_motion": "O 99%; stretches Bi–O and Sc–O"}], "bulk_modulus_GPa": 75, "percent_change_of_axes_for_1_percent_of_volume": {"a": 0.35, "c": 0.3}}, "structure": {"cell": {"a": 10.219, "c": 10.647}, "sites": [["Bi", "18f", 0.0488, 0.2577, 0.2023], ["Sc", "3a", 0, 0, 0], ["Sc", "3b", 0, 0, 0.5], ["O", "18f", 0.0213, 0.1723, 0.8767], ["O", "18f", 0.0533, 0.1965, 0.3928]], "relaxed_in": "r²SCAN", "starting_structure": "a calculated one from the Alexandria database"}, "ground_state": {"method": "r²SCAN", "program": "dft", "energy_above_hull_meV_per_atom": 59, "magnetic_order": "none"}, "notes_on_the_results": {"notes": ["A separate calculation of its harmonic spectrum, by frozen waves, found no imaginary mode at its own wavevectors.", "The remaining notes are on the crystal's structure and ground state.", "Without spin–orbit coupling, a wide gap in r²SCAN of an oxide of Bi is typically within about 10% of the measured edge of absorption."]}, "run_times": {"this_property": ["r²SCAN relaxation in a fixed cell, 5 runs (20 atoms, 128 k-points): from 8 s (1 step) to 27 s (6 steps) on 16 vCPUs (AMD EPYC), summing to 87 s.", "r²SCAN DFPT Γ-point phonons with their ground state, 3 runs (20 atoms, 54 k-points): 38 to 58 s each on 16 vCPUs (AMD EPYC), summing to 2.4 min.", "Together these used 62 vCPU-minutes."]}}